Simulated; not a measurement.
{"material": "amorphous SiO₂/largely crystalline HfO₂ with an oxide layer of 50% Ga and 50% Sc", "family": "dipole layers between amorphous silica and largely crystalline hafnia", "design": {"dopant": "Ga", "codopant": "Sc", "share": 50}, "added_cations_1e14_per_cm2": {"Ga": 3.63, "Sc": 3.63}, "method": "Learned potentials made this structure. NEP89 quenched the two films, and PET-MAD relaxed them, and then, with every mass set to 25 u, melted the middle of the stack at 5000 K, held it at 3200 K for 4.5 ps, cooled it to 1400 K in 9 ps and then to 100 K, and relaxed it. r²SCAN at 500 eV (PAW, Γ point, dipole correction) then relaxed it for up to 12 steps, towards 0.12 eV/Å. Atoms tagged 0 stayed where the potentials put them, and those tagged 2 moved as one body. The undoped stacks' and crystalline oxides' values were calculated beforehand in the DFT code, with the same PAW files. A threshold shift is the vacuum step of a blank, which is the same stack with a layer of HfO₂, less this stack's.", "check_against_measurements": "This method missed its check: for six elements, differences between mean shifts were 0.32 V off, where 0.25 was allowed and predicting no change gives 0.44. That supports a large change's direction, and not its size. The other quantities are unchecked. No measured shift was compared for Ga. Measured with Sc alone, in other stacks: −0.05 V for a whole film of its oxide, with fixed charge taken out (Adachi et al., ECS Transactions 11(4), 157, 2007).", "limits": "There is no silicon channel, gate metal or fixed charge, and the layer was put at the interface by hand. The potentials have no explicit long-range electrostatics. PET-MAD's energies favour large dipoles more than r²SCAN's do, so it probably exaggerates differences between layers. The slab's free faces can set its gap. The melt's height is fixed by an assumed volume for each oxide, which the added thickness mostly repeats.", "note": "This is one small glass. Its step scatters from glass to glass by 0.6 to 1.2 V, depending on the layer, so only the mean of many is a prediction. A state's shares are as the DFT code divides it among the atoms, and another division would give other shares.", "zero_of_the_shifts": "The blank only adds HfO₂ to HfO₂, which should shift nothing, yet its vacuum step lies 0.26 ± 0.05 V from that of the stack with no layer, for an unknown cause. So the zero of these shifts is unsure by about that much, and those from the blank were mostly more negative than the measured ones. This layer's mean shift is negative from the blank and positive from the stack with no layer, so the calculation doesn't show which way it moves a threshold.", "threshold_shift_of_all_cells_V": {"mean": -0.052, "standard_error": 0.061, "cells": 126, "mean_from_the_stack_with_no_layer": 0.207}, "r2SCAN": {"vacuum_step_hafnia_less_silica_eV": -1.844, "slab_gap_eV": 3.794, "highest_filled_state_shares": {"O": 0.94, "Si": 0.0, "Hf": 0.03, "Ga": 0.01, "Sc": 0.02}, "lowest_empty_state_shares": {"O": 0.43, "Si": 0.0, "Hf": 0.47, "Ga": 0.09, "Sc": 0.01}, "threshold_shift_V": 0.351, "largest_force_left_eV_per_angstrom": 0.257, "dopants": {"Ga": {"effective_coordination_number": 3.68, "oxygen_bond_angstrom": 1.823, "share_of_its_oxygens_on_Si": 0.2, "share_of_its_oxygens_on_Hf": 0.67}, "Sc": {"effective_coordination_number": 4.61, "oxygen_bond_angstrom": 2.051, "share_of_its_oxygens_on_Si": 0.4, "share_of_its_oxygens_on_Hf": 0.6}}, "Si_O_Si_bridges": 43, "oxygens_on_one_Si": 10, "O_O_bonds": 0}, "HSE06_on_that_structure": {"vacuum_step_hafnia_less_silica_eV": -1.983, "slab_gap_eV": 4.831}, "structure_from_the_learned_potentials": {"cell_angstrom": [10.5, 10.5, 28.0], "elements": "O Si Si O O Si Si O O Si O O Si O O O O O Si O O O O O O O O O Si O O Si O O O Si Si O O O Si O O O Si O O Si O O Si Si Si O Si O O O O Si O O Si Si Si O Si Si O O O O Hf Hf O Hf Hf O O O Hf Hf O O O O O O O O O O Hf O O O Hf Hf Hf O O O O O O Hf O Hf O O O O O O O O O Hf Hf Hf O O O Hf O O O Hf O O Hf Hf Hf O O Hf O O Hf O O Hf O Hf O O O O Ga Sc O Ga O O O Ga Sc O Sc O Ga Sc O O", "tags": "10001011111010010011000010101010111011110000100001011100011010100010011012111211221212221212222112122111222112121122222121111112121121222211112211111111111111111111", "positions_angstrom": [[10.445, 10.376, 10.003], [2.773, 7.508, 5.89], [5.548, 6.995, 6.694], [3.584, 1.217, 7.635], [2.715, 1.893, 10.035], [3.217, 6.475, 8.4], [10.453, 4.8, 10.342], [2.111, 8.621, 15.093], [4.09, 10.256, 9.966], [3.705, 9.918, 11.541], [8.202, 2.542, 8.948], [2.497, 7.604, 7.49], [0.588, 8.085, 15.132], [8.548, 8.969, 5.732], [0.393, 4.509, 6.469], [10.482, 8.459, 12.029], [6.854, 7.806, 7.206], [10.115, 5.268, 8.832], [3.92, 1.165, 9.221], [2.082, 9.872, 11.583], [9.142, 8.653, 8.302], [6.147, 5.694, 5.932], [2.276, 0.732, 5.503], [8.913, 0.657, 7.269], [1.307, 4.028, 9.999], [10.33, 0.14, 5.125], [10.046, 9.18, 14.469], [8.212, 4.478, 7.176], [9.285, 8.949, 13.012], [4.796, 1.503, 5.353], [9.237, 3.904, 10.862], [2.027, 4.667, 6.422], [3.258, 6.734, 10.013], [8.746, 10.283, 12.268], [5.273, 2.02, 9.526], [0.05, 9.358, 8.723], [5.377, 3.634, 9.366], [3.904, 0.544, 12.734], [4.277, 8.443, 11.805], [2.807, 6.442, 12.585], [6.69, 4.342, 6.633], [7.545, 0.778, 5.009], [4.416, 7.71, 5.738], [2.776, 3.269, 6.013], [7.606, 0.38, 11.265], [5.593, 3.934, 7.775], [2.401, 5.958, 5.454], [9.656, 5.201, 7.284], [9.346, 6.672, 6.673], [6.221, 10.444, 11.924], [8.824, 0.057, 5.737], [2.647, 3.408, 10.56], [0.799, 9.244, 10.915], [0.956, 8.285, 9.594], [1.202, 10.078, 5.83], [2.55, 5.073, 7.911], [4.798, 6.534, 8.054], [0.148, 5.643, 11.731], [3.992, 4.16, 10.016], [6.364, 1.635, 5.766], [6.633, 4.12, 10.27], [6.475, 1.238, 7.348], [7.931, 3.15, 10.425], [3.366, 1.736, 6.12], [7.773, 1.135, 8.331], [0.888, 9.844, 7.421], [3.961, 6.872, 11.518], [8.456, 7.984, 6.998], [6.737, 3.186, 5.521], [2.449, 3.526, 12.173], [7.62, 0.142, 9.635], [1.851, 8.677, 5.237], [4.664, 3.085, 18.805], [4.432, 2.232, 22.565], [8.044, 10.128, 17.333], [7.966, 3.396, 18.897], [0.904, 8.69, 18.667], [2.681, 1.084, 22.99], [2.643, 1.357, 15.27], [8.253, 7.74, 13.138], [2.679, 10.15, 21.462], [6.184, 10.148, 21.46], [10.22, 3.952, 14.382], [4.431, 3.485, 20.984], [6.215, 4.685, 15.394], [6.184, 8.775, 22.93], [9.682, 8.774, 22.942], [7.942, 8.737, 20.979], [0.762, 2.273, 16.96], [2.679, 6.336, 22.991], [6.489, 2.029, 18.779], [4.432, 0.761, 21.175], [9.679, 4.894, 21.466], [7.931, 6.013, 21.171], [6.182, 1.083, 22.988], [4.654, 1.734, 17.233], [8.043, 8.73, 18.842], [4.431, 7.483, 22.562], [1.526, 5.211, 13.231], [0.923, 8.737, 20.979], [7.934, 3.487, 20.982], [9.727, 10.008, 19.253], [7.773, 4.574, 13.339], [8.85, 5.941, 15.497], [0.93, 0.764, 21.173], [2.678, 4.896, 21.469], [4.43, 6.01, 21.176], [0.911, 3.51, 18.804], [6.211, 4.534, 19.333], [6.183, 3.525, 22.937], [2.565, 7.575, 17.927], [7.933, 0.764, 21.17], [0.964, 10.245, 17.361], [9.772, 7.492, 18.998], [0.93, 3.486, 20.986], [2.677, 8.776, 22.93], [6.181, 6.335, 22.989], [7.933, 2.231, 22.564], [6.181, 4.897, 21.466], [6.037, 5.835, 17.033], [4.432, 8.735, 20.979], [4.956, 6.955, 18.646], [2.65, 9.817, 19.359], [6.541, 0.972, 16.846], [6.306, 0.739, 14.96], [9.678, 4.743, 19.313], [0.656, 4.841, 17.21], [7.933, 7.483, 22.562], [0.546, 6.686, 14.269], [9.677, 3.523, 22.94], [9.747, 0.866, 17.578], [2.725, 0.934, 17.107], [0.928, 7.484, 22.563], [2.475, 4.852, 19.394], [9.678, 6.331, 22.991], [9.682, 10.145, 21.464], [9.681, 1.08, 22.991], [0.929, 6.011, 21.175], [4.385, 8.828, 18.877], [8.232, 2.149, 16.705], [2.424, 4.088, 14.715], [9.465, 6.124, 17.44], [2.681, 3.526, 22.941], [0.93, 2.23, 22.568], [6.183, 9.657, 19.25], [7.931, 4.655, 17.357], [2.674, 2.33, 18.714], [4.841, 7.012, 15.931], [3.52, 8.178, 16.058], [3.208, 2.368, 13.714], [7.684, 1.994, 11.51], [0.922, 3.689, 15.721], [7.54, 7.194, 17.699], [4.08, 9.695, 17.022], [0.128, 7.777, 16.691], [5.67, 1.001, 13.286], [9.111, 6.03, 13.445], [5.212, 5.97, 11.952], [8.183, 4.037, 15.294], [4.356, 4.608, 17.495], [3.387, 5.968, 18.32], [5.836, 4.723, 13.351], [5.133, 2.809, 13.352], [9.724, 2.193, 19.032]]}, "structure_after_r2SCAN": {"cell_angstrom": [10.5, 10.5, 28.0], "elements": "O Si Si O O Si Si O O Si O O Si O O O O O Si O O O O O O O O O Si O O Si O O O Si Si O O O Si O O O Si O O Si O O Si Si Si O Si O O O O Si O O Si Si Si O Si Si O O O O Hf Hf O Hf Hf O O O Hf Hf O O O O O O O O O O Hf O O O Hf Hf Hf O O O O O O Hf O Hf O O O O O O O O O Hf Hf Hf O O O Hf O O O Hf O O Hf Hf Hf O O Hf O O Hf O O Hf O Hf O O O O Ga Sc O Ga O O O Ga Sc O Sc O Ga Sc O O", "tags": "10001011111010010011000010101010111011110000100001011100011010100010011012111211221212221212222112122111222112121122222121111112121121222211112211111111111111111111", "positions_angstrom": [[10.452, 10.326, 10.038], [2.773, 7.508, 5.89], [5.548, 6.995, 6.694], [3.584, 1.217, 7.635], [2.711, 1.703, 10.075], [3.217, 6.475, 8.4], [10.466, 4.676, 10.264], [1.746, 8.623, 14.876], [4.068, 10.108, 9.882], [3.697, 9.834, 11.475], [8.239, 2.521, 8.996], [2.497, 7.604, 7.49], [0.301, 7.888, 14.944], [8.548, 8.969, 5.732], [0.393, 4.509, 6.469], [10.482, 8.325, 11.985], [6.854, 7.806, 7.206], [10.115, 5.268, 8.832], [3.913, 1.049, 9.2], [2.098, 9.652, 11.538], [9.142, 8.653, 8.302], [6.147, 5.694, 5.932], [2.276, 0.732, 5.503], [8.913, 0.657, 7.269], [1.13, 3.655, 9.853], [10.33, 0.14, 5.125], [9.614, 8.81, 14.31], [8.212, 4.478, 7.176], [9.083, 8.525, 12.774], [4.796, 1.503, 5.353], [9.102, 4.081, 10.918], [2.027, 4.667, 6.422], [3.2, 6.719, 10.016], [8.445, 9.84, 12.1], [5.249, 1.918, 9.497], [0.05, 9.358, 8.723], [5.321, 3.531, 9.341], [3.763, 0.448, 12.684], [4.351, 8.406, 11.81], [3.143, 6.291, 12.668], [6.69, 4.342, 6.633], [7.545, 0.778, 5.009], [4.416, 7.71, 5.738], [2.776, 3.269, 6.013], [7.529, 0.277, 11.181], [5.593, 3.934, 7.775], [2.401, 5.958, 5.454], [9.656, 5.201, 7.284], [9.346, 6.672, 6.673], [6.048, 10.618, 11.75], [8.824, 0.057, 5.737], [2.544, 3.245, 10.462], [0.778, 9.125, 10.884], [0.926, 8.226, 9.531], [1.202, 10.078, 5.83], [2.55, 5.073, 7.911], [4.798, 6.534, 8.054], [0.391, 5.543, 11.561], [3.882, 4.026, 9.924], [6.364, 1.635, 5.766], [6.532, 3.908, 10.361], [6.475, 1.238, 7.348], [7.926, 3.08, 10.494], [3.366, 1.736, 6.12], [7.773, 1.135, 8.331], [0.888, 9.844, 7.421], [4.069, 6.855, 11.417], [8.456, 7.984, 6.998], [6.737, 3.186, 5.521], [2.357, 3.478, 12.058], [7.555, 0.09, 9.559], [1.851, 8.677, 5.237], [4.093, 3.133, 18.486], [3.918, 2.254, 22.223], [7.604, 10.052, 17.021], [7.439, 3.352, 18.568], [0.399, 8.656, 18.381], [2.167, 1.106, 22.647], [2.138, 1.225, 15.032], [8.255, 7.179, 12.676], [2.164, 10.172, 21.119], [5.67, 10.17, 21.118], [9.998, 3.789, 14.009], [3.917, 3.507, 20.641], [5.845, 4.735, 15.057], [5.67, 8.797, 22.588], [9.168, 8.796, 22.599], [7.428, 8.759, 20.636], [0.263, 2.201, 16.678], [2.165, 6.358, 22.648], [5.9, 2.04, 18.575], [3.918, 0.783, 20.832], [9.165, 4.916, 21.124], [7.417, 6.035, 20.828], [5.668, 1.105, 22.646], [4.091, 1.728, 16.984], [7.55, 8.684, 18.503], [3.917, 7.505, 22.22], [1.649, 5.204, 13.124], [0.409, 8.759, 20.636], [7.42, 3.509, 20.639], [9.198, 10.005, 18.966], [7.481, 4.218, 13.135], [8.627, 5.681, 15.2], [0.416, 0.786, 20.83], [2.164, 4.918, 21.126], [3.916, 6.032, 20.833], [0.413, 3.46, 18.5], [5.693, 4.563, 18.996], [5.669, 3.547, 22.594], [2.084, 7.562, 18.028], [7.419, 0.786, 20.827], [0.412, 10.173, 17.044], [9.251, 7.488, 18.698], [0.416, 3.508, 20.644], [2.163, 8.798, 22.587], [5.667, 6.357, 22.646], [7.419, 2.253, 22.221], [5.667, 4.919, 21.123], [5.609, 5.86, 16.706], [3.918, 8.757, 20.636], [4.528, 6.975, 18.234], [2.167, 9.942, 18.98], [5.95, 0.82, 16.799], [5.868, 0.674, 14.892], [9.167, 4.741, 18.967], [0.244, 4.761, 16.918], [7.419, 7.505, 22.219], [0.457, 6.478, 14.133], [9.163, 3.545, 22.597], [9.232, 0.83, 17.312], [2.176, 0.864, 16.893], [0.414, 7.506, 22.22], [2.062, 4.773, 19.063], [9.164, 6.353, 22.648], [9.167, 10.167, 21.121], [9.167, 1.102, 22.648], [0.415, 6.033, 20.832], [3.837, 8.806, 18.548], [7.646, 2.113, 16.595], [2.195, 3.953, 14.633], [9.033, 6.042, 17.15], [2.167, 3.548, 22.599], [0.416, 2.252, 22.226], [5.668, 9.709, 18.826], [7.408, 4.652, 17.071], [2.134, 2.296, 18.443], [4.581, 7.102, 15.476], [3.394, 8.364, 15.416], [2.964, 2.247, 13.618], [7.94, 1.83, 11.502], [0.557, 3.605, 15.438], [7.132, 7.176, 17.285], [3.695, 9.69, 16.683], [-0.137, 7.59, 16.496], [5.487, 1.046, 13.177], [9.063, 5.442, 13.111], [5.385, 5.991, 11.542], [7.704, 3.896, 15.114], [3.873, 4.646, 17.108], [2.933, 5.959, 18.017], [5.61, 4.69, 13.024], [4.877, 2.795, 13.187], [9.224, 2.18, 18.764]]}, "run_times": ["melt and quench of 2 cells with the learned potential PET-MAD, 64 runs (164 atoms): 2,582 to 6,351 s each on 4 vCPUs (AMD EPYC, Intel Xeon).", "r²SCAN relaxation, 127 runs (164 atoms): 113 to 1,102 s each on 16 vCPUs (AMD EPYC, Intel Xeon).", "HSE06 single point, 4 runs (164 atoms): 692 to 893 s each on 16 vCPUs (AMD EPYC, Intel Xeon)."]}